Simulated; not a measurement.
{"formula": "MgZnSe2", "space_group": "Cm", "property": "point defect", "of": {"defect": "N on Se's site", "site": ["Se", "2a", 0.4371, 0, 0.8005]}, "method": {"name": "HSE06 supercell at one k-point, with the atoms held where r²SCAN+rVV10 left them after a search in PBEsol, and corrected for its size", "program": "VASP 6.6.1, with our DFT code for the band gap and the permittivities, and pydefect 0.10.1 for the correction", "known_error": "Only two deep acceptors' levels were checked, which were 0.06 and 0.13 eV deeper than measured; it binds localised holes less deeply than our study in r²SCAN, by up to 2 eV in the widest gaps."}, "notes": ["Charges from +3 to −1 were calculated, in a supercell of 48 atoms whose images lie 10.8 Å apart. There, at one mean-value k-point, away from Γ, VASP relaxed 16 defect structures with PBEsol, and then, with r²SCAN+rVV10, the best at each charge that the defect held. A relaxation stops, often at its first step in the second functional, once it is predicted to gain under 4 meV more in the first or 8 meV in the second, and that gain is counted. One that runs out of steps may have up to 50 meV left. The size correction (after Kumagai and Oba) uses a static permittivity of 7.8 to 8.1 by axis. Of three sites it is on the one that is lowest at a charge of −1, by 0.11 and 0.35 eV in PBEsol. Its other charges were started only there, and on another site its levels may differ. Of the four sites that Se has, only three were calculated.", "Only the nearest neighbours are listed, so longer bonds may be left out.", "The remaining notes are on the crystal's structure and ground state.", "The gap in r²SCAN+rVV10 is typically 20 to 30% too narrow, by our tests."], "caution": "Some of these results are doubtful; see the notes after them.", "values": {"host_band_gap_eV": 3.0, "stable_charges": [0, -1], "further_charges_may_be_stable": true, "transition_levels": [{"charges": "0/-1", "above_valence_band_eV": null, "below_conduction_band_eV": null}]}, "structure": {"cell": {"a": 13.558, "b": 4.078, "c": 7.106, "beta": 99.82}, "sites": [["Mg", "2a", 0, 0, 0], ["Mg", "2a", 0.2461, 0, 0.7402], ["Zn", "2a", 0.4944, 0, 0.492], ["Zn", "2a", 0.7483, 0, 0.2495], ["Se", "2a", 0.1913, 0, 0.0683], ["Se", "2a", 0.4371, 0, 0.8005], ["Se", "2a", 0.6781, 0, 0.5452], ["Se", "2a", 0.932, 0, 0.3161]], "relaxed_in": "r²SCAN+rVV10", "starting_structure": "a calculated one from the Alexandria database"}, "ground_state": {"method": "r²SCAN+rVV10", "program": "our DFT code", "energy_above_hull_meV_per_atom": 26, "magnetic_order": "none"}, "notes_on_the_results": {"notes": ["VASP then ran HSE06 on two of the defect's structures and on the perfect cell, with the atoms held. Those are the states that were stable in r²SCAN or might become so, and the hybrid hasn't tested any other charge. The valence-band top is the perfect cell's highest level, moved by r²SCAN's step from its k-point to the true top, and the gap of 3.0 eV is HSE06's by our DFT code.", "As the Fermi level rises through the gap, the defect's charge goes from 0 to −1. (0/−1) isn't settled: at a charge of 0, the study in r²SCAN, with self-interaction taken out, traps its hole, and the hybrid binds it less than that study does, and by under 0.6 eV if at all, on a structure from that study. It isn't known whether the defect can turn positive.", "Counting from the valence-band top, the study from r²SCAN+rVV10's energies, in the same gap, has (0/−1) at 0.50 eV. That study's energy at a charge of 0 isn't plain r²SCAN's, whose self-interaction tends to spread a carrier. The trapped hole's energy is taken from its orbital, as calculated in the same structure without that carrier.", "At a charge of −1, it has 1 Zn at 1.95 Å and 3 Mg at 2.02 Å, where Se had 1 Zn at 2.45 Å and 3 Mg at 2.55 Å.", "With self-interaction taken out, the study in r²SCAN traps a hole 0.50 eV from the valence-band top, at a charge of 0. Methods can differ by half an eV or more on such a carrier, even on one structure.", "These further numbers aren't settled. A state at a charge of 0 isn't counted, since a carrier is bound less than in r²SCAN with its self-interaction taken out. If it is counted, then by HSE06's own states, at 0 and −1, (0/−1) lies 0.25 eV above the valence-band top.", "No starting structure put a second hole into the first one's distortion, so a state with two may lie lower than any here, which would deepen its level or add one.", "HSE06 often makes so wide a gap too narrow, by a few tenths of an eV or, in the widest, by over 2 eV, so levels may lie further from one edge or both than is given, and one just inside the true gap may be missed.", "Another form of this crystal is 2 meV per atom lower, so this one may be unstable to a distortion that this supercell can't hold."]}, "run_times": {"this_property": ["Our DFT code, r²SCAN single point, 2 runs (8 atoms): 10 s (60 k-points) and 20 s (225 k-points) on 4 vCPUs (AMD EPYC).", "Our DFT code, r²SCAN single point with band energies, 3 runs (8 atoms): from 9 s (60 k-points, bands at 5 k-points) to 26 s (96 k-points, bands at 4 k-points) on 4 vCPUs, summing to 60 s.", "Our DFT code, HSE06 single point (8 atoms, 64 k-points): 33 s on 16 vCPUs (AMD EPYC).", "Our DFT code, r²SCAN DFPT Γ-point phonons, permittivity and Born charges with their ground state (8 atoms, 80 k-points, further k-points of its own for the field's response): 43 s on 16 vCPUs (AMD EPYC).", "pydefect, finite-size charge corrections, 25 runs: 2 to 3 s each on 4 vCPUs, summing to 56 s.", "Its runs, timed or not, include those on the perfect crystal, and the semilocal search for the defect's structures."]}}